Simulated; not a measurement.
{"formula": "La3ZnAlS7", "space_group": "P6_3", "property": "point defect", "of": {"defect": "Zn vacancy"}, "method": {"name": "HSE06 supercell at one k-point, with the atoms held where r²SCAN left them after a search in PBEsol, and corrected for its size", "program": "VASP 6.6.1, with our DFT code for the band gap and the permittivities, and pydefect 0.10.1 for the correction"}, "notes": ["Charges from +2 to −2 were calculated, in a supercell of 48 atoms whose images lie 10.3 Å apart. There, at one mean-value k-point, away from Γ, VASP relaxed 28 defect structures with PBEsol, and then, with r²SCAN, the best at each charge that the defect held. A relaxation stops, often at its first step in the second functional, once it is predicted to gain under 4 meV more in the first or 8 meV in the second, and that gain is counted. One that runs out of steps may have up to 50 meV left. The size correction (after Kumagai and Oba) uses a static permittivity of 14.9 to 16.4 by axis.", "VASP then ran HSE06 on six of the defect's structures and on the perfect cell, with the atoms held. Those are the states that were stable in r²SCAN or might become so, and the hybrid hasn't tested any other charge. The valence-band top is the perfect cell's highest level, moved by r²SCAN's step from its k-point to the true top, and the gap of 3.3 eV is HSE06's by our DFT code.", "At a charge of 0 or above, the vacancy's holes can bond the anions around it in many ways. So further starting structures brought those anions together, or moved one towards the empty site. The most promising new structures, if any, were also relaxed in r²SCAN, and count where it finds them clearly lower. A still lower one isn't ruled out. Much of the conduction-band bottom lies on La, whose 4f levels r²SCAN misplaces, so the defect's levels are less sure than usual.", "Only the nearest neighbours are listed, so longer bonds may be left out.", "The remaining notes are on the crystal's structure and ground state.", "The gap in r²SCAN is typically 20 to 30% too narrow, by our tests."], "caution": "Some of these results are doubtful; see the notes after them.", "structure": {"cell": {"a": 10.277, "c": 6.118}, "sites": [["La", "6c", 0.1377, 0.3752, 0], ["Zn", "2a", 0, 0, 0.0635], ["Al", "2b", "1/3", "2/3", 0.4189], ["S", "2b", "1/3", "2/3", 0.7827], ["S", "6c", 0.0927, 0.2486, 0.5334], ["S", "6c", 0.1037, 0.5831, 0.2723]], "relaxed_in": "r²SCAN", "starting_structure": "a calculated one from the Materials Project"}, "values": {"host_band_gap_eV": 3.31, "stable_charges": [2, 0, -2], "further_charges_may_be_stable": true, "transition_levels": [{"charges": "+2/0", "above_valence_band_eV": 0.85, "below_conduction_band_eV": 2.46}, {"charges": "0/-2", "above_valence_band_eV": 1.09, "below_conduction_band_eV": 2.22}]}, "ground_state": {"method": "r²SCAN", "program": "our DFT code", "energy_above_hull_meV_per_atom": 7, "magnetic_order": "none"}, "notes_on_the_results": {"notes": ["A hybrid can put a charge's structures and spins in another order than r²SCAN does, and tends to favour bonds between anions. So any other one that r²SCAN had relaxed was to be repeated too, if by r²SCAN's differences of energy it would come within 0.2 eV of being stable in HSE06, or within 0.8 eV where it has more such bonds than r²SCAN's choice. That added two runs, at a charge of +2 and 0. For the charge of +2, another structure lies 0.04 eV below the first one that HSE06 ran, and takes its place. r²SCAN had put it about as low as its own choice.", "As the Fermi level rises through the gap, the defect's charge goes from +2 to 0, then −2. (+2/0) lies 0.85 eV above the valence-band top and 2.46 eV below the conduction-band bottom. It takes more than one electron at once, but there the charge +1 lies 0.10 eV higher, so near that a negative U isn't shown. (0/−2) lies 1.09 eV above the valence-band top and 2.22 eV below the conduction-band bottom. It takes more than one electron at once (negative U), and there the charge −1 lies 0.44 eV higher.", "Counting from the valence-band top, the study from r²SCAN's energies, in the same gap, has (+2/+1) at 0.77 eV; (+1/0) at 0.83 eV; (0/−2) at 1.03 eV.", "At a charge of −2, one Zn atom nearby moves 1.3 Å, to lie between two empty sites, and then has 6 S at 2.51 to 2.74 Å. At a charge of 0, one S atom nearby moves 1.0 Å towards the site, and then has 1 S at 2.11 Å, while one other S atom moves 0.8 Å towards the site. At a charge of +2, one S atom nearby moves 2.3 Å, into the empty site, and then has 2 S at 2.10 Å.", "HSE06 often makes so wide a gap too narrow, by a few tenths of an eV or, in the widest, by over 2 eV, so levels may lie further from one edge or both than is given, and one just inside the true gap may be missed.", "The remaining notes are on the crystal's structure and ground state.", "The crystal's relaxation moved far from the starting structure."], "on_the_method": {"known_error": "This sort of defect wasn't checked systematically, but donors' levels deeper than 0.1 eV were 0.3 eV from measured ones on average, and anion vacancies' 0.5 eV."}}, "run_times": {"this_property": ["Our DFT code, r²SCAN single point (24 atoms, 36 k-points): 20 s on 4 vCPUs (AMD EPYC).", "Our DFT code, HSE06 single point with band energies (24 atoms, 36 k-points, bands at 4 k-points): 4.5 min on 32 vCPUs (AMD EPYC).", "Our DFT code, r²SCAN single point with band energies (24 atoms, 45 k-points, bands at 4 k-points): 27 s on 4 vCPUs (AMD EPYC).", "Our DFT code, r²SCAN DFPT Γ-point phonons, permittivity and Born charges with their ground state (24 atoms, 45 k-points, further k-points of its own for the field's response): 2.3 min on 16 vCPUs (AMD EPYC).", "pydefect, finite-size charge corrections, 38 runs: 2 to 6 s each on 4 vCPUs (AMD EPYC), summing to 1.8 min.", "Its runs, timed or not, include those on the perfect crystal, and the semilocal search for the defect's structures."]}}